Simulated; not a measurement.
{"formula": "WNi8Ir2", "space_group": "P-1", "property": "plasma frequency and Fermi velocity", "method": {"name": "r²SCAN", "program": "The DFT code and BoltzTraP2 26.3.1", "known_error": "In our tests on 28 metals, its plasma frequencies missed the measured ones by 13% in the median and were mostly too high, most of all in the magnets Fe and FeSn, at 1.7 and 2.6 times the measured."}, "notes": ["BoltzTraP2 interpolated the bands from 6442 irreducible k-points. The sums over the Fermi surface are at 300 K, without spin–orbit coupling. The plasma frequency is Drude's, unscreened. All electrons are taken to have one mean free path λ, which isn't calculated. Correlations that make electrons heavier are left out.", "These are the figures of the magnetic order that is given, and can change much with that order."], "caution": "The crystal's structure or ground state is in some doubt; see the notes after the results.", "structure": {"cell": {"a": 4.378, "b": 4.455, "c": 6.678, "alpha": 89.41, "beta": 83.45, "gamma": 80.18}, "sites": [["W", "1a", 0, 0, 0], ["Ni", "2i", 0.0859, 0.8182, 0.6392], ["Ni", "2i", 0.1799, 0.6378, 0.2669], ["Ni", "2i", 0.272, 0.4552, 0.9111], ["Ni", "2i", 0.4527, 0.0922, 0.1792], ["Ir", "2i", 0.3641, 0.2726, 0.5496]], "relaxed_in": "r²SCAN", "starting_structure": "a calculated one from the Alexandria database"}, "values": {"plasma_frequency_eV": 2.51, "rms_fermi_velocity_1e5_m_per_s": 1.73, "resistivity_times_mean_free_path_1e-16_ohm_m2": 15.3, "lowest_plasma_frequency_eV": 2.15, "highest_plasma_frequency_eV": 2.83, "resistivity_times_mean_free_path_along_best_axis_1e-16_ohm_m2": 12.8, "resistivity_times_mean_free_path_along_worst_axis_1e-16_ohm_m2": 19.7, "spin_polarisation_of_current_percent": -2}, "ground_state": {"method": "r²SCAN", "program": "dft", "energy_above_hull_meV_per_atom": 92, "magnetic_order": "ferromagnetic", "kind_of_order_is_decided_in_this_method": false}, "notes_on_the_results": {"notes": ["The plasma frequency is 2.83 eV at 11° from [1−11], 2.51 at 23° from a and 2.15 at 28° from the normal to the ac plane, with a root mean square of 2.51.", "The resistivity times λ is 12.8 × 10⁻¹⁶ Ω m² at 12° from [1−11], 14.9 at 19° from a and 19.7 at 28° from [1−1−1], with a harmonic mean of 15.3.", "The mean plasma frequency is 1.76 eV for the majority spin and 1.80 eV for the minority spin, which add in squares. In these sums the two spins have 0.36 and 0.57 states per eV and atom, with root-mean-square velocities of 1.95 and 1.58 × 10⁵ m/s. With one relaxation time, the current's spin polarisation is 2%, in favour of the minority spin.", "The remaining notes are on the crystal's structure and ground state.", "The magnetic order is undecided, since the lowest states are too close to rank with confidence. DFT often gives a metal weak moments that the real one lacks, so this one's may not be real."]}, "run_times": {"this_property": ["r²SCAN single point with band energies, 29 runs (11 atoms, 720 k-points, spin-polarised): from 37 s (bands at 403 k-points) to 2.7 min (bands at 320 k-points) on 16 vCPUs, summing to 42 min.", "BoltzTraP2, band interpolation and Boltzmann transport, 3 runs (11 atoms): from 7 s (19 bands, 282 irreducible k-points) to 26 s (20 bands, 2,244 irreducible k-points) on 4 vCPUs (Intel Xeon), summing to 43 s.", "BoltzTraP2, band interpolation and Boltzmann transport (11 atoms, 20 bands, 6,442 irreducible k-points): 2.0 min on 32 vCPUs (AMD EPYC).", "Together these used 12 vCPU-hours."]}}